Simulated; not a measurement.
{"formula": "Sr2H3B5O11", "space_group": "C2", "property": "elastic stiffness", "method": {"name": "r²SCAN, from the stresses under small strains with the atoms relaxed, at 0 K", "program": "dft", "known_error": "In our tests of r²SCAN on semiconductors and insulators without moments, the bulk modulus was typically 6% from the measured one (167 crystals), and the shear modulus 4%, mostly too high (57)."}, "notes": ["The remaining notes are on the crystal's structure and ground state.", "The gap in r²SCAN is typically 20 to 30% too narrow, by our tests."], "caution": "Some of these results are doubtful; see the notes after them.", "values": {"bulk_modulus_GPa": null, "shear_modulus_GPa": null, "young_modulus_GPa": null, "poisson_ratio": null, "elastically_stable": null, "elastic_constants_GPa": null, "density_g_per_cm3": 3.27}, "structure": {"cell": {"a": 10.231, "b": 8.017, "c": 6.384, "beta": 127.71}, "sites": [["Sr", "4c", 0.2033, 0, 0.9139], ["H", "2a", 0, 0.7256, 0], ["H", "4c", -0.0151, 0.6922, 0.7147], ["B", "2b", 0, 0.3839, 0.5], ["B", "4c", 0.0736, 0.2167, 0.2546], ["B", "4c", 0.2327, 0.4688, 0.4922], ["O", "2a", 0, 0.1391, 0], ["O", "4c", 0.0527, 0.2915, 0.7358], ["O", "4c", 0.0679, 0.7246, 0.8969], ["O", "4c", 0.1435, 0.4935, 0.5838], ["O", "4c", 0.1455, 0.0754, 0.4518], ["O", "4c", 0.2012, 0.3399, 0.3257]], "relaxed_in": "r²SCAN", "starting_structure": "a measured one from the Crystallography Open Database"}, "ground_state": {"method": "r²SCAN", "program": "dft", "energy_above_hull_meV_per_atom": 0, "magnetic_order": "none"}, "notes_on_the_results": {"notes": ["A strain of about 1% moves atoms by up to 0.22 Å, too far for the stresses to be taken as linear in it, so there are no reliable elastic constants. The crystal is very soft along that motion, or unstable. Atoms of the site H1, counting that element's sites in the structure's order, move furthest, one of them roughly along c, under the strain ε₂ = +1%, ε₄ = −1.5% (x along a and y in the plane of a and b).", "A linear fit to the stresses all the same gives, in GPa, C₁₁ = 174, C₁₂ = 56.7, C₁₃ = 33.9, C₂₂ = 158, C₂₃ = 57.5, C₃₃ = 151, C₄₄ = 34.8, C₅₅ = 51.9, C₆₆ = 56.5, C₁₅ = −22.9, C₂₅ = 27.1, C₃₅ = −13.5, C₄₆ = 26.4 (atoms relaxed under strains of about 1%, x along a and y in the plane of a and b). Hill's mean of those gives a bulk modulus of 86.0 GPa and a shear modulus of 42.8 GPa. These numbers may be far off, and don't count as results."]}, "run_times": {"this_property": ["r²SCAN relaxation in a fixed cell for the elastic constants, 8 runs (21 atoms, 100 k-points): from 10 s (6 steps) to 64 s (10 steps) on 16 vCPUs, summing to 4.0 min."]}}